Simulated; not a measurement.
{"formula": "Ba2AgAu3Bi4", "space_group": "P-4m2", "property": "Bader charges", "method": {"name": "r²SCAN+rVV10, with Bader's analysis of the density", "program": "our DFT code", "known_error": "In our tests on over 100 crystals, our DFT code's and VASP's mean charges of an element differed by 0.01 e in the median, and by about 0.3 e at most, in perchlorates, where our DFT code's match a calculation with all the electrons."}, "notes": ["Sites are numbered by element in the order of the structure's list, and are given only where an element's atoms differ by 0.05 e or more.", "A Bader charge is not an oxidation state: in a salt it's usually smaller, and in an alloy it also counts how the atoms share the space.", "Our own script averages the atoms' charges, and gives any maximum of the density on a bond between two like atoms of a non-metal or metalloid to those atoms.", "Electrons between the atoms, as in an electride, count as an atom's unless the density has a maximum there.", "The values leave out spin–orbit coupling."], "values": {"mean_charges_e": {"Ba": 1.34, "Ag": -0.18, "Au": -0.8, "Bi": -0.03}, "charges_of_unlike_sites_e": {"Au1": -0.69, "Au2": -0.85, "Bi1": 0.1, "Bi2": 0.1, "Bi3": -0.16}, "mean_basin_volumes_Å3": {"Ba": 28.7, "Ag": 23.1, "Au": 28.3, "Bi": 30.1}}, "structure": {"cell": {"a": 4.961, "c": 11.61}, "sites": [["Ba", "2g", 0, 0.5, 0.2406], ["Ag", "1a", 0, 0, 0], ["Au", "1b", 0.5, 0.5, 0], ["Au", "2g", 0, 0.5, 0.633], ["Bi", "1c", 0.5, 0.5, 0.5], ["Bi", "1d", 0, 0, 0.5], ["Bi", "2g", 0, 0.5, 0.8713]], "relaxed_in": "r²SCAN+rVV10", "starting_structure": "a calculated one from the Alexandria database"}, "ground_state": {"method": "r²SCAN+rVV10", "program": "our DFT code", "energy_above_hull_meV_per_atom": 24, "magnetic_order": "none"}, "run_times": {"this_property": ["Our DFT code, r²SCAN+rVV10 single point with Bader charges (10 atoms, 294 k-points): 52 s on 4 vCPUs (AMD EPYC)."]}}